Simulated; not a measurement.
{"formula": "Sr9Sb3N2", "space_group": "P-3m1", "property": "plasma frequency and Fermi velocity", "method": {"name": "r²SCAN+rVV10", "program": "The DFT code and BoltzTraP2 26.3.1", "known_error": "In our tests on 28 metals, its plasma frequencies missed the measured ones by 13% in the median and were mostly too high, most of all in the magnets Fe and FeSn, at 1.7 and 2.6 times the measured."}, "notes": ["BoltzTraP2 interpolated the bands from 394 irreducible k-points. The sums over the Fermi surface are at 300 K, without spin–orbit coupling. The plasma frequency is Drude's, unscreened. All electrons are taken to have one mean free path λ, which isn't calculated. Correlations that make electrons heavier are left out."], "structure": {"cell": {"a": 7.369, "c": 9.023}, "sites": [["Sr", "3e", 0.5, 0, 0], ["Sr", "6i", 0.1722, 0.8278, 0.3254], ["Sb", "1a", 0, 0, 0], ["Sb", "2d", "1/3", "2/3", 0.6662], ["N", "2d", "1/3", "2/3", 0.1688]], "relaxed_in": "r²SCAN+rVV10", "starting_structure": "a calculated one from the Alexandria database"}, "values": {"plasma_frequency_eV": 2.11, "rms_fermi_velocity_1e5_m_per_s": 5.19, "resistivity_times_mean_free_path_1e-16_ohm_m2": 59.0, "lowest_plasma_frequency_eV": 1.97, "highest_plasma_frequency_eV": 2.17, "resistivity_times_mean_free_path_along_best_axis_1e-16_ohm_m2": 55.6, "resistivity_times_mean_free_path_along_worst_axis_1e-16_ohm_m2": 67.3}, "ground_state": {"method": "r²SCAN+rVV10", "program": "dft", "energy_above_hull_meV_per_atom": 56, "magnetic_order": "none"}, "notes_on_the_results": {"notes": ["The plasma frequency is 2.17 eV in the ab plane and 1.97 along c, with a root mean square of 2.11. On their own k-mesh, these sums have 0.19 states per eV and atom at the Fermi level.", "The resistivity times λ is 55.6 × 10⁻¹⁶ Ω m² in the ab plane and 67.3 along c, with a harmonic mean of 59.0."]}, "run_times": {"this_property": ["r²SCAN+rVV10 single point with band energies, 7 runs (14 atoms, 135 k-points): from 11 s (bands at 31 k-points) to 29 s (bands at 320 k-points) on 16 vCPUs (AMD EPYC), summing to 2.5 min.", "BoltzTraP2, band interpolation and Boltzmann transport, 4 runs (14 atoms): from 2 s (5 bands, 31 irreducible k-points) to 4 s (7 bands, 394 irreducible k-points) on 4 vCPUs (AMD EPYC), summing to 13 s.", "Together these used 41 vCPU-minutes."]}}